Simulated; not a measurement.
{"formula": "Er2Ge2O7", "space_group": "P4_12_12", "property": "point defect", "of": {"defect": "interstitial H"}, "method": {"name": "DD-RSH-CAM supercell at one k-point, with the atoms held where r²SCAN left them after a search in PBEsol, and corrected for its size", "program": "VASP 6.6.1, with our DFT code for the band gap and the permittivities, and pydefect 0.10.1 for the correction", "known_error": "Hydrogen's levels were 0.13 eV from measured ones on average in eight semiconductors, though in wide gaps it came out deep where a shallow state is also seen."}, "notes": ["Charges from +1 to −1 were calculated, in a supercell of 88 atoms whose images lie 9.6 Å apart. There, at one mean-value k-point, away from Γ, VASP relaxed eleven defect structures with PBEsol, and then, with r²SCAN, the best at each charge that the defect held. A relaxation stops, often at its first step in the second functional, once it is predicted to gain under 4 meV more in the first or 8 meV in the second, and that gain is counted. One that runs out of steps may have up to 50 meV left. The size correction (after Kumagai and Oba) uses a static permittivity of 10.1 to 11.7 by axis.", "Only its likeliest places were calculated, so a lower one may have been missed. Only the nearest neighbours are listed, so longer bonds may be left out.", "In our tests on nine oxides of Zn, Cd or main-group metals, DD-RSH-CAM's gap was always wider than the measured one, by 0.7 eV on average. So this gap may be too wide, and levels may lie nearer one edge or both than is given.", "The remaining notes are on the crystal's structure and ground state.", "A real form can lie above another if it is made at high pressure or temperature. DFT can also misrank two forms, as r²SCAN puts rutile above anatase, and hcp Co above bcc.", "Er is calculated as trivalent, with its 4f electrons held in the core, so their moment and levels are left out. Its PAW file is pslibrary's, regenerated with an added f projector that was set by agreement with VASP.", "The gap in r²SCAN is usually too narrow, but the 4f levels that are left out, above all Pr's and Tb's, can really lie inside a wide gap, and make the real one narrower still."], "caution": "Some of these results are doubtful; see the notes after them.", "values": {"host_band_gap_eV": 7.56, "stable_charges": [1, -1], "transition_levels": [{"charges": "+1/-1", "above_valence_band_eV": 5.77, "below_conduction_band_eV": 1.78}]}, "structure": {"cell": {"a": 6.754, "c": 12.304}, "sites": [["Er", "8b", 0.1265, 0.3546, 0.1145], ["Ge", "8b", 0.1005, 0.151, 0.6315], ["O", "4a", 0.8041, 0.8041, 0], ["O", "8b", 0.0342, 0.0778, 0.872], ["O", "8b", 0.0645, 0.6623, 0.179], ["O", "8b", 0.1432, 0.3192, 0.2942]], "relaxed_in": "r²SCAN", "starting_structure": "a measured one from the Crystallography Open Database"}, "ground_state": {"method": "r²SCAN", "program": "our DFT code", "energy_above_hull_meV_per_atom": 16, "magnetic_order_without_4f_moments": "none"}, "notes_on_the_results": {"notes": ["VASP then ran DD-RSH-CAM on four of the defect's structures and on the perfect cell, with the atoms held. Those are the states that were stable in r²SCAN or might become so, and the hybrid hasn't tested any other charge. The valence-band top is the perfect cell's highest level, moved by r²SCAN's step from its k-point to the true top, and the gap of 7.6 eV is DD-RSH-CAM's by our DFT code. The 4f electrons of Er are held in the core, so any band edge, level or trapping that they would bring is left out. DD-RSH-CAM's share of exact exchange falls from 100% at short range to 29% at long range, which is the inverse of the crystal's electronic permittivity, and is half way between at 0.3 Å.", "As the Fermi level rises through the gap, the defect's charge goes from +1 to −1. (+1/−1) lies 5.77 eV above the valence-band top and 1.78 eV below the conduction-band bottom. It takes more than one electron at once (negative U), and there the charge 0 lies 0.84 eV higher.", "Counting from the valence-band top, the study from r²SCAN's energies, in HSE06's gap of 5.8 eV, has (+1/−1) at 4.25 eV. That puts (+1/−1) 1.53 eV below HSE06's conduction-band bottom.", "At a charge of +1, it has 1 O at 1.06 Å. At a charge of −1, it has 1 Ge at 1.59 Å, and one O atom has moved 0.9 Å away from it.", "At a charge of −1, DD-RSH-CAM leaves a force of 0.9 eV/Å, net of any in the perfect cell, on an atom, so that state might gain up to some tenths of an eV by relaxing.", "The remaining notes are on the crystal's structure and ground state.", "The crystal lies 16 meV per atom above another structure of this formula, one built by analogy with a form of Ho₂Ge₂O₇, in space group Fd-3m."]}, "run_times": {"this_property": ["Our DFT code, r²SCAN DFPT permittivity and Born charges with their ground state (44 atoms, 16 k-points, 72-point k-mesh for the field's response in a reduced basis): 13 min on 16 vCPUs (Intel Xeon).", "Our DFT code, RPA@r²SCAN dielectric matrix at one q-point with its ground state (44 atoms, 2 k-points, 2,341 empty bands, 100 eV screening cutoff): 3.9 min on 16 vCPUs (Intel Xeon).", "Our DFT code, DD-RSH-CAM single point (44 atoms, 8 k-points): 2.9 min on 16 vCPUs (Intel Xeon).", "Our DFT code, r²SCAN single point (44 atoms, 16 k-points): 27 s on 4 vCPUs (Intel Xeon).", "Our DFT code, HSE06 single point (44 atoms, 8 k-points): 1.7 min on 16 vCPUs (Intel Xeon).", "Our DFT code, r²SCAN single point with band energies (44 atoms, 75 k-points, bands at 4 k-points): 20 s on 16 vCPUs (Intel Xeon).", "Our DFT code, r²SCAN DFPT Γ-point phonons, permittivity and Born charges with their ground state (44 atoms, 16 k-points, 72-point k-mesh for the field's response in a reduced basis): 38 min on 16 vCPUs (Intel Xeon).", "pydefect, finite-size charge corrections, 20 runs: 2 to 4 s each on 4 vCPUs (AMD EPYC), summing to 52 s.", "Its runs, timed or not, include those on the perfect crystal, and the semilocal search for the defect's structures."]}}